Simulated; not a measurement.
{"formula": "BaCuSnSb", "space_group": "Cmcm", "property": "orbital make-up of the electronic states", "method": {"name": "r²SCAN+rVV10, with Löwdin's projections of the states", "program": "our DFT code", "known_error": "In our tests on 61 crystals, our DFT code and VASP agreed within 0.05 eV on a centre and 1 point on a share nine times in ten, but another choice of orbitals often changes a share by 10 to 60% of itself, and typically moves a centre by 0.1 eV, or by 0.3 for an early metal's d and 0.7 for a metal's p."}, "notes": ["Our DFT code projects the states on free atoms' orbitals, made orthogonal by Löwdin's method, and our own script averages over energy, so counts and shares are approximate.", "A shell's centre is the mean energy of the middle 80% of its filled states, over all its element's atoms, and its marks are the means around their 10% and 90% points. Its count includes its share of the bonds, so a formally empty shell has one too.", "Energies are from the Fermi level, and states are counted down to −12 eV, or −17 for Ba 5p, Sn 5s, Sn 5p, Sb 5s and Sb 5p. A shell may have gaps between its marks, so its centre is a mean and needn't be a level. Weight in a distant band can pull a mark far out, and the centre too.", "Densities of states are of both spins, and are converged to about 5%, except beside narrow peaks and in dips. Those at the Fermi level are averaged over about 0.1 eV, so beside a steep edge they take in its tail.", "The rest of the states lies in shells that aren't named, such as most elements' outer s, or in no orbital, as between the atoms. Most metals' empty p shells aren't projected on, so their neighbours' counts and shares take in part of that weight.", "The empty d shell of Ba is projected on for the shares, and not for the counts.", "The d shell of Ba is wide enough to take in part of the neighbours' states, so its weight at the Fermi level can be too high.", "These states are calculated without spin–orbit coupling, which would split Ba 5p, Sb 5p and Sn 5p."], "structure": {"cell": {"a": 4.776, "b": 18.797, "c": 4.811}, "sites": [["Ba", "4c", 0, 0.1043, 0.25], ["Cu", "4c", 0, 0.3174, 0.25], ["Sn", "4c", 0, 0.7497, 0.25], ["Sb", "4c", 0, 0.4564, 0.25]], "relaxed_in": "r²SCAN+rVV10", "starting_structure": "a calculated one, made by putting other elements into a structure from the Materials Project or the Crystallography Open Database and relaxing it with the learned potential PET-OMat"}, "values": {"filled_shells": {"Ba 5p": {"electrons_per_atom": 6.0, "centre_eV": -13.71, "lower_mark_eV": -13.9, "upper_mark_eV": -13.0}, "Cu 3d": {"electrons_per_atom": 9.8, "centre_eV": -3.23, "lower_mark_eV": -3.8, "upper_mark_eV": -2.4}, "Sn 5s": {"electrons_per_atom": 1.6, "centre_eV": -7.15, "lower_mark_eV": -9.3, "upper_mark_eV": -2.2}, "Sn 5p": {"electrons_per_atom": 3.2, "centre_eV": -2.56, "lower_mark_eV": -6.5, "upper_mark_eV": -0.5}, "Sb 5s": {"electrons_per_atom": 1.7, "centre_eV": -9.51, "lower_mark_eV": -11.4, "upper_mark_eV": -5.0}, "Sb 5p": {"electrons_per_atom": 4.0, "centre_eV": -2.87, "lower_mark_eV": -6.4, "upper_mark_eV": -0.8}}, "states_at_the_fermi_level_per_eV_per_atom": 0.37, "mean_states_per_eV_per_atom_in_ranges_from_the_fermi_level": {"−1.5 to 0 eV": 0.5, "−0.3 to 0 eV": 0.36, "0 to 0.3 eV": 0.32, "0 to 1.5 eV": 0.39}, "shares_at_the_fermi_level_percent": {"Sn 5p": 31, "Sb 5p": 26, "Ba 5d": 20, "Cu 3d": 8, "Sn 5s": 5, "Sb 5s": 3, "the rest": 7}, "states_at_the_fermi_level_per_eV_per_atom_of_its_element": {"Ba 5d": 0.29, "Cu 3d": 0.12, "Sn 5s": 0.074, "Sn 5p": 0.46, "Sb 5s": 0.044, "Sb 5p": 0.39}}, "ground_state": {"method": "r²SCAN+rVV10", "program": "our DFT code", "energy_above_hull_meV_per_atom": 31, "magnetic_order": "none"}, "notes_on_the_results": {"notes": ["Within 1.5 eV of the Fermi level the density of states, per eV and atom and averaged over about 0.1 eV, is highest (0.83) at −1.40 eV. Within 1.5 eV of the Fermi level it is lowest (0.31) at +0.15 eV."]}, "run_times": {"this_property": ["Our DFT code, r²SCAN+rVV10 single point with density of states, 2 runs (8 atoms, 8×8×8 k-mesh, 14×14×14 k-mesh for the density of states): 48 to 59 s each on 16 vCPUs (AMD EPYC).", "Of these, the runs added for the analysis of the shells (methods run: r²SCAN+rVV10) used 13 vCPU-minutes.", "Of these, the runs added for the analysis of the Fermi level (methods run: r²SCAN+rVV10) used 16 vCPU-minutes.", "A calculation may also rest on runs that weren't added for it."]}}